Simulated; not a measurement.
{"formula": "Ba2MgFe2B2P4O18", "space_group": "P1", "property": "magnetic ordering temperature, exchange couplings and magnons", "method": {"name": "r²SCAN+U (U = 2.5 eV on Fe) fit to collinear orders' energies, with a classical Monte Carlo", "program": "The DFT code and UppASD 6.0.2", "known_error": "On oxides and fluorides with a U it was mostly too low, and came within a quarter of the measured ordering temperature for 7 of 9 in our first test but only 1 of 11 in a second, where it gave 0.1 to 2 times the measured one, and it was far too high for a ferromagnetic iodide."}, "notes": ["The couplings are from the energies of collinear orders, with the relaxed crystal held. 18 runs were made, in cells of up to 58 atoms. The k-meshes have 16 to 32 points.", "The Curie–Weiss temperature is much rougher than an ordering temperature, and can have the wrong sign where couplings compete.", "A coupling's neighbours are the number of such pairs that an atom of its first site has, on average.", "With the same couplings, quantum spins S would have mean-field and Curie–Weiss temperatures (S + 1)/S times as large as these classical ones.", "With a U the couplings and magnons may still be too strong. Classical spins order too low, which can hide that in the temperature.", "An element's sites are numbered as they come in the structure.", "The remaining notes are on the crystal's structure and ground state.", "In our tests on oxides, the gap in r²SCAN with a U missed measured ones by 0.5 eV on average, and was about as often too wide as too narrow.", "r²SCAN+U can choose the wrong magnetic order, or give one to a crystal that really has none."], "structure": {"cell": {"a": 5.329, "b": 8.154, "c": 8.214, "alpha": 89.59, "beta": 87.66, "gamma": 80.48}, "sites": [["Ba", "1a", 0, 0, 0], ["Ba", "1a", 0.4444, 0.2388, 0.6248], ["Mg", "1a", 0.4607, 0.3186, 0.102], ["Fe", "1a", 0.2207, 0.6213, 0.3102], ["Fe", "1a", 0.9804, 0.9219, 0.52], ["B", "1a", 0.6078, 0.6641, 0.0547], ["B", "1a", 0.8362, 0.5755, 0.5726], ["P", "1a", 0.4982, 0.9347, 0.2516], ["P", "1a", 0.5194, 0.8225, 0.7483], ["P", "1a", 0.9257, 0.4184, 0.8805], ["P", "1a", 0.9403, 0.3085, 0.3673], ["O", "1a", 0.174, 0.3156, 0.9337], ["O", "1a", 0.1976, 0.3664, 0.3227], ["O", "1a", 0.2402, 0.8741, 0.2873], ["O", "1a", 0.274, 0.9292, 0.6962], ["O", "1a", 0.4566, 0.5595, 0.1284], ["O", "1a", 0.4553, 0.0712, 0.1212], ["O", "1a", 0.4573, 0.7682, 0.9256], ["O", "1a", 0.5909, 0.6614, 0.6452], ["O", "1a", 0.6142, 0.987, 0.4029], ["O", "1a", 0.6896, 0.7868, 0.1701], ["O", "1a", 0.7108, 0.3147, 0.889], ["O", "1a", 0.7354, 0.9251, 0.7432], ["O", "1a", 0.7555, 0.4555, 0.455], ["O", "1a", 0.8093, 0.2576, 0.2219], ["O", "1a", 0.855, 0.5811, 0.9803], ["O", "1a", 0.9844, 0.4689, 0.701], ["O", "1a", 0.9907, 0.1713, 0.4977], ["O", "1a", 0.9929, 0.6785, 0.4988]], "relaxed_in": "r²SCAN+U (U = 2.5 eV on Fe)", "starting_structure": "a calculated one from the Materials Project"}, "values": {"curie_temperature_K": 3.0, "mean_field_temperature_K": 24, "curie_weiss_temperature_K": -25, "model_keeps_the_order": true, "magnon_bandwidth_meV": 2.0, "mean_spins_with_what_they_induce_μB": {"Fe1": 4.0, "Fe2": 4.0}, "chief_couplings": [{"pair": "Fe1–Fe2", "distance_Å": 3.08, "neighbours": 1, "spins": "opposed", "J_meV": -5.51}, {"pair": "Fe1–Fe2", "distance_Å": 5.41, "neighbours": 1, "spins": "opposed", "J_meV": -0.36}, {"pair": "Fe1–Fe2", "distance_Å": 6.26, "neighbours": 1, "spins": "opposed", "J_meV": -0.4}, {"pair": "Fe1–Fe2", "distance_Å": 7.01, "neighbours": 1, "spins": "opposed", "J_meV": -0.03}, {"pair": "Fe2–Fe2", "distance_Å": 5.33, "neighbours": 2, "spins": "parallel", "J_meV": -0.08}]}, "ground_state": {"method": "r²SCAN+U", "program": "dft", "energy_above_hull_meV_per_atom": 10, "magnetic_order": "ferrimagnetic"}, "notes_on_the_results": {"notes": ["They are fitted to E = −Σ J e·e over pairs of unit vectors, so a positive J favours parallel spins. There are 7 couplings, out to 7.0 Å, which take in those of longer bonds. Of the couplings, 2 are too small to tell from none, and taken as none. The fit has no separate term for one bond within that reach. The fit misses the energies by 0.01 meV per spin, where those energies span 6.3 meV per spin.", "All of one atom's couplings add up to: Fe1 +6.30, Fe2 +6.14 meV. In such a sum each counts as positive where it favours this order. In the model, parallel spins lie 6.3 meV per spin above this order, with the structure held.", "In the model this order is stable against every small turn, so no spiral, canting or other order lies lower.", "The magnons are from linear spin-wave theory without anisotropy, and long waves travel at 0.97 km/s in the fastest direction and 0.27 in the slowest."]}, "run_times": {"this_property": ["r²SCAN+U single point, 18 runs (spin-polarised): from 21 s (29 atoms, 32 k-points) to 83 s (58 atoms, 18 k-points) on 16 vCPUs (AMD EPYC), summing to 16 min.", "UppASD, classical Heisenberg Monte Carlo temperature scan with the model's ground state and spin waves (2 spins and 5 couplings per cell, supercells of some thousands of spins): 15 s on 16 vCPUs (Intel Xeon).", "Together these used 4.4 vCPU-hours."]}}